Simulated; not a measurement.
{"formula": "Ti4V2Al3C3", "space_group": "C2/c", "property": "relaxed structure and formation energy", "method": {"name": "r²SCAN", "program": "dft", "known_error": "On alloys and other crystals with few anions or none in our tests, it missed measured formation enthalpies by 0.05 eV per atom and volumes by 1.5% on average. Its competing phases and elements may have used any of our builds. Put on one zero, their energies agreed within 0.13 meV per atom in nine of ten, but about one magnetic run in fifty ended in another state."}, "notes": ["A learned potential took the relaxation's first steps, and DFT finished it. No distortion of lower symmetry was looked for, except any that an order of spins or orbitals brings, so the crystal may be unstable against one.", "In our tests the cohesive energies of 22 transition metals missed by 0.4 eV per atom on average, and a compound carries its elements' errors in proportion.", "The states at the Fermi level are averaged over about 0.1 eV.", "A label such as Ti1 counts that element's sites, in the structure's order.", "The formation energy is relative to ω-Ti (lower in r²SCAN than its usual form), bcc V, fcc Al and graphite.", "Our list of phases has no other structure of this formula, so none was compared."], "structure": {"cell": {"a": 8.99, "b": 5.192, "c": 13.775, "beta": 102.59}, "sites": [["Ti", "8f", 0.1127, 0.0802, 0.0877], ["Ti", "8f", 0.2192, 0.0847, 0.4122], ["V", "8f", 0.0585, 0.4153, 0.9207], ["Al", "4e", 0, 0.8958, 0.25], ["Al", "8f", 0.1561, 0.4272, 0.2493], ["C", "4c", 0.25, 0.25, 0], ["C", "8f", 0.0815, 0.2553, 0.5]], "relaxed_in": "r²SCAN", "before_relaxation": {"source": "a calculated one from the Open Quantum Materials Database", "space_group": "C2/c", "cell": {"a": 9.023, "b": 5.216, "c": 13.782, "beta": 102.63}, "sites": [["Ti", "8f", 0.1128, 0.08, 0.0879], ["Ti", "8f", 0.2191, 0.0847, 0.4121], ["V", "8f", 0.0587, 0.4152, 0.9208], ["Al", "4e", 0, 0.8943, 0.25], ["Al", "8f", 0.1564, 0.4251, 0.2492], ["C", "4c", 0.25, 0.25, 0], ["C", "8f", 0.0814, 0.2558, 0.5]]}}, "values": {"formation_energy_eV_per_atom": -0.73, "energy_above_hull_meV_per_atom": 2, "cohesive_energy_eV_per_atom": 5.87, "band_gap_eV": 0.0, "states_at_fermi_level_per_eV_per_atom": 0.45, "unenhanced_sommerfeld_coefficient_mJ_per_K2_per_mol_of_atoms": 1.05, "density_g_per_cm3": 4.34, "volume_Å3_per_atom": 13.07, "magnetic_order": "none", "dimensions_of_bonding": 3, "is_polar": false, "nearest_neighbours_Å": {"V–C": 2.02, "Ti–C": 2.1, "V–Al": 2.81}, "neighbours": {"Ti1 and Ti2": "3 C at 2.10 to 2.11 Å, 3 Al at 2.81 to 2.82 Å, 4 V at 2.84 to 3.03 Å and 5 Ti at 2.92 to 3.02 Å", "V": "3 C at 2.02 Å, 1 V at 2.77 Å, 3 Al at 2.81 Å and 8 Ti at 2.84 to 3.03 Å", "Al1 and Al2": "2 V at 2.81 Å, 6 Al at 2.81 to 3.10 Å and 4 Ti at 2.81 to 2.82 Å [anticuboctahedron]", "C1": "2 V at 2.02 Å and 4 Ti at 2.10 Å [CV₂Ti₄ octahedron]", "C2": "2 V at 2.02 Å and 4 Ti (3 at 2.10 and 1 at 2.11 Å) [CV₂Ti₄ octahedron, angles 87 to 95°]"}, "lowest_mixture_of_other_formulas": [{"formula": "Ti3AlC2", "space_group": "P6_3/mmc", "share_of_atoms": 0.667, "formation_energy_eV_per_atom": -0.883, "structure_is_from": "the Materials Project"}, {"formula": "VAl", "space_group": "P2_1/m", "share_of_atoms": 0.222, "formation_energy_eV_per_atom": -0.351, "structure_is_from": "OQMD"}, {"formula": "V2AlC", "space_group": "P6_3/mmc", "share_of_atoms": 0.111, "formation_energy_eV_per_atom": -0.59, "structure_is_from": "the Materials Project"}], "energy_above_that_mixture_meV_per_atom": 2}, "notes_on_the_results": {"notes": ["The hull is built from a list of measured and predicted phases of these elements, in the same method. Most of those were relaxed by a learned potential and then loosely by DFT, which in a few left the potential's cell as it was. Where a further search of such a phase's structure and magnetic order ended lower and lowers the hull, that result counts.", "Through its 3 C, each Ti shares edges with 2 Ti and 1 V, and corners with 5 Ti (Ti–C–Ti 90 to 180°) and 4 V. Through its 3 C, V shares edges with 2 Ti and 1 V, and corners with 8 Ti and 1 V (V–C–V 180°). That count leaves out Al.", "No lower state came from starting with parallel or opposed spins."]}, "run_times": {"relaxation_and_ground_state": ["The learned potential PET-OMat, first guess at the structure, which DFT may not use (24 atoms): 12 s on 4 vCPUs (AMD EPYC).", "r²SCAN single point, 13 runs: from 10 s (24 atoms, 96 k-points, light settings) to 49 s (48 atoms, 48 k-points, spin-polarised, light settings) on 16 vCPUs, summing to 5.0 min.", "r²SCAN relaxation (24 atoms, 120 k-points, 5 steps): 18 s on 16 vCPUs (AMD EPYC).", "r²SCAN single point with band energies (24 atoms, 160 k-points, bands at 215 k-points): 37 s on 16 vCPUs (AMD EPYC).", "Together these used 96 vCPU-minutes."]}}